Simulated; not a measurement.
{"formula": "La6Ir3Te", "space_group": "P2_1/m", "property": "relaxed structure and formation energy", "method": {"name": "r²SCAN", "program": "our DFT code", "known_error": "On alloys and other crystals with few anions or none in our tests, it missed measured formation enthalpies by 0.05 eV per atom and volumes by 1.5% on average. Its competing phases and elements may have used any of our builds. Put on one zero, their energies agreed within 0.13 meV per atom in nine of ten, but about one magnetic run in fifty ended in another state."}, "notes": ["The values with spin–orbit coupling rest on a further run, with no atom moved. All the others leave it out. In our tests on six compounds, our DFT code and VASP differed by 0.01 eV per atom on average in the coupling's effect on the formation energy.", "The hull is built from a list of measured and predicted phases of these elements, in the same method. Most of those were relaxed by a learned potential and then loosely by DFT, which in a few left the potential's cell as it was.", "In our tests the cohesive energies of 22 transition metals missed by 0.4 eV per atom on average, and a compound carries its elements' errors in proportion.", "The states at the Fermi level are averaged over about 0.1 eV.", "A label such as La1 counts that element's sites, in the structure's order.", "The formation energy is relative to double hcp La, fcc Ir and trigonal Te.", "Our list of phases has no other structure of this formula, so none was compared."], "values": {"formation_energy_eV_per_atom": -0.968, "energy_above_hull_meV_per_atom": 0, "cohesive_energy_eV_per_atom": 5.69, "band_gap_eV": 0.0, "states_at_fermi_level_per_eV_per_atom": 0.64, "unenhanced_sommerfeld_coefficient_mJ_per_K2_per_mol_of_atoms": 1.52, "density_g_per_cm3": 8.28, "volume_Å3_per_atom": 30.85, "magnetic_order": "none", "formation_energy_with_spin_orbit_eV_per_atom": -0.946, "band_gap_with_spin_orbit_eV": 0.0, "states_at_fermi_level_with_spin_orbit_per_eV_per_atom": 0.63, "dimensions_of_bonding": 3, "is_polar": false, "nearest_neighbours_Å": {"La–Ir": 2.78, "La–Te": 3.37}, "neighbours": {"La1": "4 Ir (2 at 2.85, 1 at 2.86 and 1 at 3.28 Å) and 6 La at 3.53 to 3.73 Å", "La2": "4 Ir (2 at 2.87, 1 at 3.02 and 1 at 3.06 Å) and 5 La (2 at 3.82, 1 at 3.88 and 2 at 3.89 Å)", "La3": "2 Ir at 2.89 Å (96° apart), 3 Te (1 at 3.37 and 2 at 3.39 Å) and 3 La (1 at 3.73 and 2 at 3.97 Å)", "La4": "3 Ir (1 at 2.90 and 2 at 2.93 Å), 2 Te at 3.51 Å and 4 La (1 at 3.76, 2 at 3.93 and 1 at 4.00 Å)", "La5": "4 Ir (2 at 2.78, 1 at 3.24 and 1 at 3.72 Å, the nearest two 101° apart) and 6 La at 3.58 to 3.97 Å", "La6": "3 Ir (2 at 2.95 and 1 at 3.03 Å), 2 Te at 3.49 Å and 4 La (2 at 3.68, 1 at 3.88 and 1 at 4.00 Å)", "Ir1": "7 La (6 at 2.86 to 3.06 and 1 at 3.72 Å)", "Ir2": "6 La at 2.78 to 3.02 Å [octahedron, angles 82 to 101°]", "Ir3": "7 La at 2.85 to 3.28 Å", "Te": "7 La at 3.37 to 3.51 Å"}, "lowest_mixture_of_other_formulas": [{"formula": "La5Ir3", "space_group": "P4/ncc", "share_of_atoms": 0.64, "formation_energy_eV_per_atom": -0.729, "structure_is_from": "the Materials Project"}, {"formula": "La6IrTe5", "space_group": "C2/m", "share_of_atoms": 0.24, "formation_energy_eV_per_atom": -1.701, "structure_is_by_analogy": true}, {"formula": "La2Ir", "space_group": "Pnma", "share_of_atoms": 0.12, "formation_energy_eV_per_atom": -0.685, "structure_is_from": "Alexandria"}], "energy_above_that_mixture_meV_per_atom": -12}, "structure": {"cell": {"a": 12.231, "b": 4.295, "c": 12.356, "beta": 108.06}, "sites": [["La", "2e", 0.0368, 0.25, 0.4031], ["La", "2e", 0.1097, 0.25, 0.9583], ["La", "2e", 0.3526, 0.25, 0.5546], ["La", "2e", 0.5756, 0.25, 0.9105], ["La", "2e", 0.7446, 0.25, 0.2214], ["La", "2e", 0.8042, 0.25, 0.7387], ["Ir", "2e", 0.0277, 0.25, 0.1687], ["Ir", "2e", 0.3426, 0.25, 0.9223], ["Ir", "2e", 0.8133, 0.25, 0.4965], ["Te", "2e", 0.4314, 0.25, 0.3164]], "relaxed_in": "r²SCAN", "before_relaxation": {"source": "a calculated one from the Alexandria database", "space_group": "P2_1/m", "cell": {"a": 12.249, "b": 4.296, "c": 12.362, "beta": 108}, "sites": [["La", "2e", 0.0318, 0.25, 0.3987], ["La", "2e", 0.1106, 0.25, 0.9575], ["La", "2e", 0.3519, 0.25, 0.5493], ["La", "2e", 0.5742, 0.25, 0.9079], ["La", "2e", 0.7358, 0.25, 0.2236], ["La", "2e", 0.8007, 0.25, 0.7376], ["Ir", "2e", 0.0334, 0.25, 0.1676], ["Ir", "2e", 0.3437, 0.25, 0.9254], ["Ir", "2e", 0.8153, 0.25, 0.4978], ["Te", "2e", 0.4367, 0.25, 0.317]]}}, "notes_on_the_results": {"notes": ["DFT reaches this structure both by itself and after a learned potential has taken the relaxation's first steps. No distortion of lower symmetry was looked for, except any that an order of spins or orbitals brings, so the crystal may be unstable against one.", "Through its 3 Te, La3 shares edges with 4 La, and corners with 10 La (La–Te–La 74 to 163°). Through their 2 Te, La4 and La6 each share edges with 2 La, and corners with 8 La (La–Te–La 74 to 163°). That count leaves out Ir.", "No lower state came from starting with parallel or opposed spins."]}, "run_times": {"relaxation_and_ground_state": ["The learned potential PET-MAD, first guess at the structure, which DFT may not use (20 atoms): 11 s on 4 vCPUs (Intel Xeon).", "Our DFT code, r²SCAN single point, 2 runs (20 atoms, 18 k-points, spin-polarised): 77 s to 2.0 min each on 4 vCPUs (Intel Xeon).", "Our DFT code, r²SCAN single point, 14 runs (20 atoms): from 10 s (56 k-points, light settings) to 51 s (56 k-points, spin-polarised, light settings) on 16 vCPUs (AMD EPYC), summing to 6.8 min.", "Our DFT code, r²SCAN relaxation, 2 runs (20 atoms): 28 s (32 k-points, 5 steps) and 86 s (81 k-points, 10 steps) on 16 vCPUs (AMD EPYC).", "Our DFT code, r²SCAN single point with band energies (20 atoms, 84 k-points, bands at 146 k-points): 52 s on 16 vCPUs (AMD EPYC).", "Our DFT code, r²SCAN single point with density of states (20 atoms, 36 k-points, 288-point k-mesh for the density of states): 54 s on 16 vCPUs (Intel Xeon).", "Our DFT code, r²SCAN+SOC single point with density of states (20 atoms, 36 k-points, 288-point k-mesh for the density of states): 2.2 min on 16 vCPUs (AMD EPYC).", "Together these used 3.6 vCPU-hours."]}}